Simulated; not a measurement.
{"property": "XPS core-level shifts at a defect", "host": "wurtzite ZnO", "formula": "ZnO", "space_group": "P6_3mc", "defect": "a vacancy of O next to a vacancy of O", "symbol": "v_O–v_O(+2)", "charge": 2, "series": ["Core-level shifts of the host's atoms around native defects in wurtzite ZnO"], "method": "Every value is calculated by DFT, and not measured, in the plane-wave PAW program VASP 6.6.1. The cell has 140 sites, on a lattice from r²SCAN in our DFT code, with one mean-value k-point, a cutoff of 410 eV, a finer grid for the density than usual and the PAW files O and Zn. The start is the lowest state of this charge in an earlier search of many sites, shapes and spins, in r²SCAN and HSE06. Its relaxation is in the meta-GGA r²SCAN, as a closed shell. That state's bonds, charges and core levels are used to choose at most three atoms, within 5.5 Å of the defect. On that structure, r²SCAN, the screened hybrid HSE06 and the GGA PBEsol give each one's binding energy as the difference of two total energies (ΔSCF), without and with a whole core hole. Its electron leaves the cell, the valence electrons relax, and the atoms and the other core electrons are held. The hole has no spin, and there is no spin–orbit coupling. Such an energy holds a constant of the PAW file, so only its shift is given, from a reference in the same supercell. Our own code aligns each cell with the perfect one by its far atoms' core levels, and takes out the potential of a charged defect's images, as Kumagai and Oba's point charges (Phys. Rev. B 89, 195205) in the crystal's calculated static permittivity. Bader charges are from critic2, with the smooth valence density summed in the whole density's basins, so they can differ from all-electron ones. The warm-ups start from neutral atoms' density, which in a charged cell draws a harmless warning from VASP's mixer (BRMIX).", "definitions": "A positive shift is to a higher binding energy. It's that between two peaks of one sample, with one Fermi level, in the limit of few defects. A defect that moves the Fermi level also moves all the peaks together, which isn't counted. A charged defect's own potential is counted, with no screening by free carriers or by a nearby defect of the other sign. The initial-state part is from the Kohn–Sham core level in the ground state, and the screening part is the rest, which is negative where the electrons screen the hole better than at the reference. The final state is the one that an SCF with a closed shell reached, and there are no satellites, widths or intensities. Few atoms lie beside a dilute defect, so a shift doesn't show that its peak could be seen. A small v is a vacancy.", "lab_check": "This method missed its lab check, whose mark was a mean miss of 25%. On 36 shifts of a host's atom with one or two known bonds changed, r²SCAN's mean miss was 0.63 eV, or 56% of the measured shifts' mean size (59% in HSE06 and 52% in PBEsol). Of the 34 that were measured at 0.3 eV or more, it gave 33 the right sign and 1 almost no shift, but it gave the smaller shift of Si–H in silicon the wrong sign. All are lines of O, C, Si, Ge or As, so no metal's line was checked, and none was measured at a lone defect in a bulk crystal. They are of the same bond at a surface, at an interface or in a film, where its strain, screening and charge differ. Our shift was too large in 13 of the 14 where our defect was charged (mostly O–H), and too small in 15 of the 22 where it was neutral. On 6 shifts between two forms of a guest, mostly in heavily doped or implanted samples, r²SCAN's mean miss was 2.55 eV (89%), with every sign right. Most of that miss is from two shifts in SiO₂ between forms of opposite charge, which it made about 2.5 times too large.", "known_error": "In our tests in r²SCAN, a cell about twice as large moved 35 shifts at 16 charged defects by a mean 0.02 eV (1.5% of their mean size) and at most 0.08, and 12 shifts at 6 neutral ones by a mean 0.04 eV (6%) and at most 0.15, at a deep defect in silicon. A cutoff of 600 eV with harder PAW files for the light elements moved 20 shifts by a mean 0.01 eV (0.7%). Like atoms' core levels in the perfect cells differ by up to 0.04 eV, and mostly by under 0.01, so a shift of under 0.1 eV means little. Searching 61 defects again, with three times the random moves, found a lower state at 7 of their 183 stable charges (4%).", "notes": ["Any electrons in the empty site are counted in its neighbours' Bader charges, and can be shared out unevenly among like atoms, so only their sum is reliable."], "lines": [{"line": "Zn 2p", "atom": "Zn1", "which": "the Zn whose bonds the defect changes most, or one of several such, which is on or near a site of its own, 1.5 Å from the nearest part of the defect", "neighbours_in_r²SCAN": "2 O at 1.95 to 1.96 Å and 3 Zn at 2.63 to 2.74 Å", "Bader_charge_in_r²SCAN_e": 0.65, "against": "the line of Zn in the perfect crystal", "shift_eV": {"r²SCAN": 1.82, "HSE06": 1.9, "PBEsol": 1.74}, "agreement_between_methods": "The three methods agree on the sign. They span 0.16 eV, or 9% of their mean size.", "parts_in_r²SCAN_eV": {"initial_state": 2.68, "screening": -0.86}, "alignment_and_images_included_in_r²SCAN_eV": 0.63, "reference_sites_in_r²SCAN": [{"neighbours": "4 O at 1.97 to 1.98 Å", "Bader_charge_e": 1.27}]}, {"line": "O 1s", "atom": "O16", "which": "of the O at and around the defect, the one with the largest initial-state shift, which is on or near a site of its own, 3.2 Å from the nearest part of the defect", "neighbours_in_r²SCAN": "4 Zn at 1.89 to 2.03 Å", "Bader_charge_in_r²SCAN_e": -1.25, "against": "the line of O in the perfect crystal", "shift_eV": {"r²SCAN": 0.88, "HSE06": 0.93, "PBEsol": 0.87}, "agreement_between_methods": "The three methods agree on the sign. They span 0.06 eV, or 7% of their mean size.", "parts_in_r²SCAN_eV": {"initial_state": 1.02, "screening": -0.14}, "alignment_and_images_included_in_r²SCAN_eV": 0.6, "reference_sites_in_r²SCAN": [{"neighbours": "4 Zn at 1.97 to 1.98 Å", "Bader_charge_e": -1.27}]}], "structure_in_r²SCAN": {"shape": "A 4-fold site of O is empty. A 4-fold site of O is empty. The two empty sites are 3.24 Å apart. Of the host's other atoms, these have drawn together: Zn–Zn from 3.24 to 2.63 Å.", "largest_force_eV_per_Å": 0.03, "triplet_above_the_closed_shell_at_this_structure_and_k_point_eV": 2.01, "nearest_and_most_shifted_atoms": {"columns": "atom, x, y and z (Å from the defect's middle), Bader charge (e), and initial-state shift (eV; O 1s and Zn 2p) from its own site in the perfect crystal, or for one of the defect's own atoms from its reference", "rows": ["Zn1 0.631 -0.913 0.601 +0.65 +2.68", "Zn2 1.604 1.652 0.581 +1.02 +1.71", "Zn3 1.604 -0.003 -1.767 +1.02 +1.71", "Zn4 3.258 -0.910 0.606 +1.08 +1.71", "Zn5 -1.620 2.292 0.762 +1.20 +1.90", "Zn6 -3.601 -1.152 0.768 +1.21 +1.84", "Zn7 -1.626 -0.002 -2.499 +1.22 +1.66", "O8 0.038 -0.909 2.471 -1.26 +0.93", "O9 0.042 -2.682 0.013 -1.26 +0.88", "O10 3.189 -0.909 -2.528 -1.26 +0.68", "O11 1.612 1.806 -2.551 -1.26 +0.69", "O12 3.172 2.712 0.011 -1.26 +0.63", "O13 1.609 1.835 2.553 -1.26 +0.68", "O14 0.039 -0.921 -2.580 -1.26 +0.95", "O15 3.225 -0.923 2.573 -1.26 +0.73", "O16 0.045 2.756 -0.006 -1.25 +1.02"]}, "primitive_cell_Å": ["3.2354 0.0000 0.0000", "-1.6177 2.8020 0.0000", "0.0000 0.0000 5.2115"], "supercell_matrix": [[2, 4, -1], [1, -3, -1], [-4, -3, -1]], "nearest_image_Å": 12.4}, "run_times": ["r²SCAN relaxation in VASP, with core levels and a triplet's single point (138 atoms): 785 s on 16 vCPUs (AMD EPYC).", "r²SCAN relaxation of the perfect cell in VASP, with core levels (140 atoms): 606 s on 16 vCPUs (AMD EPYC).", "r²SCAN single point in VASP, and its Bader charges in critic2, 2 runs (138 to 140 atoms): 308 to 525 s each on 16 vCPUs (AMD EPYC).", "r²SCAN single points without a core hole and with each, in VASP, from a semilocal warm-up, 3 runs (138 to 140 atoms): 589 to 909 s each on 16 vCPUs (AMD EPYC, Intel Xeon).", "HSE06 single point without a core hole, in VASP, from a semilocal warm-up, 2 runs (138 to 140 atoms): 999 to 1,742 s each on 16 vCPUs (AMD EPYC, Intel Xeon).", "HSE06 single point with a core hole, in VASP, from a semilocal warm-up, 4 runs (138 to 140 atoms): 1,057 to 1,996 s each on 16 vCPUs (AMD EPYC, Intel Xeon).", "PBEsol single points without a core hole and with each, in VASP, from a semilocal warm-up, 3 runs (138 to 140 atoms): 512 to 698 s each on 16 vCPUs (AMD EPYC).", "PBEsol single point without a core hole, in VASP, from a semilocal warm-up (140 atoms): 241 s on 16 vCPUs (AMD EPYC)."]}